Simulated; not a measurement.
{"formula": "Cs2Nd2US6", "space_group": "C2/m", "property": "magnetic ground state among collinear orders", "method": {"name": "r²SCAN+rVV10", "program": "Our DFT code, and our DFT code for spin–orbit coupling", "known_error": "On compounds of Ce, Yb and the actinides in our tests, it told rightly whether a magnet has a net moment or is an antiferromagnet in 29 of 41, and gave moments to 30 of 43 that have no magnetic order. Its competing phases and elements may have used any of our builds. Put on one zero, their energies agreed within 0.13 meV per atom in nine of ten, but about one magnetic run in fifty ended in another state."}, "notes": ["The moments are spins alone, and a site's is that within a sphere whose radius is about 0.4 of its atom's shortest bond.", "The values with spin–orbit coupling rest on a further run, with no atom moved and the spins started along c. All the others leave it out. A small change in an actinide's spin doesn't show that the coupling matters little.", "Nd is calculated as trivalent, with its 4f electrons held in the core, so their moment and levels are left out. Its PAW file is pslibrary's, regenerated with an added f projector that was set by agreement with VASP.", "A partly filled 5f shell has several states in r²SCAN, and a calculation can end in one that is up to 0.1 eV per atom above the lowest, with another gap and another ranking of the magnetic orders.", "The moments on uranium are the spins alone, without the orbital moment, which opposes the spin and is usually as large or larger. The real moments on uranium, and their order, may be quite different, or they may vanish.", "The fillings of the 5f orbitals in these states weren't compared, so some of the difference between them may not be a coupling of the spins.", "r²SCAN puts the filled 5f levels of uranium too high and the empty ones too low, so the real gap may be much wider than r²SCAN's."], "caution": "Some of these results are doubtful; see the notes after them.", "structure": {"cell": {"a": 7.163, "b": 12.392, "c": 8.513, "beta": 106.72}, "sites": [["Cs", "4g", 0, 0.1697, 0], ["Nd", "4h", 0, 0.3335, 0.5], ["U", "2c", 0, 0, 0.5], ["S", "4i", 0.2565, 0, 0.3191], ["S", "8j", 0.2216, 0.1614, 0.6816]], "relaxed_in": "r²SCAN+rVV10", "starting_structure": "a calculated one from the Alexandria database"}, "values": {"magnetic_order_without_4f_moments": "antiferromagnetic", "kind_of_order_is_decided_in_this_method": true, "net_moment_without_4f_moments_μB_per_formula_unit": 0.0, "site_moments_without_4f_moments_μB": {"U": [1.9, -1.9]}, "with_spin_orbit": {"sizes_of_spin_moments_without_4f_moments_μB": {"U": 1.77}}, "without_it_on_the_same_k_points": {"sizes_of_spin_moments_without_4f_moments_μB": {"U": 1.91}}, "list_of_orders": [{"order": "the ground state's order (spins opposed in half of the U–U pairs at 7.14 Å, all at 7.15 Å and none at 8.53 Å)", "energy_meV_per_magnetic_atom": -51}, {"order": "spins opposed in half of the U–U pairs at 7.14 Å, all at 7.15 Å and all at 8.53 Å", "energy_meV_per_magnetic_atom": -51}, {"order": "parallel spins", "energy_meV_per_magnetic_atom": 0}, {"order": "spins opposed in all of the U–U pairs at 7.14 Å, none at 7.15 Å and none at 8.53 Å", "energy_meV_per_magnetic_atom": 0.0}]}, "ground_state": {"method": "r²SCAN+rVV10", "program": "Our DFT code, and our DFT code for spin–orbit coupling", "energy_above_hull_meV_per_atom": 18}, "notes_on_the_results": {"notes": ["The earlier builds can't add it with PAW files that hold 4f electrons in the core. The runs started from the ground state's moments, but not from its filling of the f orbitals, and may have ended in another. The two runs' gaps are 0.83 eV with the coupling and 0.92 eV without it, and the gap that is given adds that change to the ground state's own. The run with the coupling was started afresh, and also from the state without it. The starts ended within 0.1 meV per atom of each other, and the first is given. The spins' common axis was held where it started, and another may be lower in energy.", "By their coarse meshes of k-points, the list's energies can be several meV off.", "Spins are opposed in 2/3 of the U–U pairs at 7.16 Å and in none at 8.51 Å. The spins form alternating (110) layers, 6.0 Å apart. With its spins parallel, the net moment is 2.00 μB per formula unit, which counts the spin outside the spheres too.", "This is the lowest state found from seven collinear starts. The list's distances and energies, per U, are from rougher runs with fewer k-points, on the structure relaxed from parallel spins. With the two compared states relaxed and with the full k-points, this state lies 56 meV per U below parallel spins. The list leaves out further states, from 0.0 up.", "In its magnetic order, a distortion strains the crystal by up to 0.2%, which is averaged out in the structure that is given."]}}